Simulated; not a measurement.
{"material": "amorphous SiO₂/largely crystalline HfO₂ with an oxide layer of Be, at 3.6×10¹⁴ cations/cm²", "family": "thinner and thicker dipole layers between amorphous silica and largely crystalline hafnia", "design": {"dopant": "Be", "codopant": null, "share": 50, "cations": 4}, "added_cations_1e14_per_cm2": {"Be": 3.63}, "method": "Learned potentials made this structure. NEP89 quenched the two films, and PET-MAD relaxed them, and then, with every mass set to 25 u, melted the middle of the stack at 5000 K, held it at 3200 K for 4.5 ps, cooled it to 1400 K in 9 ps and then to 100 K, and relaxed it. r²SCAN at 500 eV (PAW, Γ point, dipole correction) then relaxed it for up to 12 steps, towards 0.12 eV/Å. Atoms tagged 0 stayed where the potentials put them, and those tagged 2 moved as one body. The undoped stacks' and crystalline oxides' values were calculated beforehand in the DFT code, with the same PAW files. A threshold shift is the vacuum step of a blank, which is the same stack with a layer of HfO₂, less this stack's. The blank's layer has as many cations as this one. What HSE06 adds to the blank is taken from a blank with eight. No cell was tested for whether bonds still join the silica to the hafnia.", "check_against_measurements": "At this dose the method failed its check. With La, Al and Y, mean shifts from the blank were 0.165 V off, where predicting no shift gives 0.166, though the three came out in the measured order. From the stack with no layer, which wasn't the check's zero, they were 0.05 V off. The measured values were interpolated or scaled from other doses, and the other elements and quantities are unchecked at this one. No measured shift was compared for Be.", "limits": "There is no silicon channel, gate metal or fixed charge, and the layer was put at the interface by hand. The potentials have no explicit long-range electrostatics. PET-MAD's energies favour large dipoles more than r²SCAN's do, so it probably exaggerates differences between layers. The slab's free faces can set its gap. The melt's height is fixed by an assumed volume for each oxide, which the added thickness mostly repeats.", "note": "This is one small glass. Its step scatters from glass to glass by 0.6 to 1.2 V, depending on the layer, so only the mean of many is a prediction. A state's shares are as the DFT code divides it among the atoms, and another division would give other shares.", "zero_of_the_shifts": "The blank only adds HfO₂ to HfO₂, which should shift nothing, yet its vacuum step lies 0.21 ± 0.05 V from that of the stack with no layer, for an unknown cause. So the zero of these shifts is unsure by about that much, and those from the blank were mostly more negative than the measured ones.", "threshold_shift_of_all_cells_V": {"mean": 0.007, "standard_error": 0.064, "cells": 128, "mean_from_the_stack_with_no_layer": 0.22}, "r2SCAN": {"vacuum_step_hafnia_less_silica_eV": -0.968, "slab_gap_eV": 4.365, "highest_filled_state_shares": {"Si": 0.0, "O": 0.95, "Hf": 0.05, "Be": 0.0}, "lowest_empty_state_shares": {"Si": 0.0, "O": 0.4, "Hf": 0.6, "Be": 0.0}, "threshold_shift_V": -0.971, "largest_force_left_eV_per_angstrom": 0.079, "dopants": {"Be": {"effective_coordination_number": 3.0, "oxygen_bond_angstrom": 1.58, "share_of_its_oxygens_on_Si": 0.55, "share_of_its_oxygens_on_Hf": 0.82}}, "Si_O_Si_bridges": 42, "oxygens_on_one_Si": 11, "O_O_bonds": 0}, "structure_from_the_learned_potentials": {"cell_angstrom": [10.5, 10.5, 27.0], "elements": "Si O O Si O O O O O O O O O O Si O O O O Si O Si O Si O O O Si O O Si O Si Si O O O O O Si O O Si Si Si Si Si O O O O O O Si Si O O O Si Si Si Si O O O O O O Si Si O O O O O Hf O O Hf Hf O O O Hf Hf O Hf O Hf O O Hf O O O O O O O O O O Hf Hf O Hf O Hf Hf Hf O O Hf O O O O O O O O Hf O O O O O O Hf O O Hf O Hf Hf O Hf O Hf Hf Hf O O O O Be O Be Be O O Be", "tags": "01100000110010110111111101010010011001101110101111100110110000110000011012222112121222122211122222122121112111112111221112112121122211112221212211111111", "positions_angstrom": [[5.218, 5.362, 7.902], [9.538, 6.188, 12.53], [9.652, 2.94, 9.123], [4.324, 3.213, 6.013], [1.137, 1.319, 5.829], [6.629, 0.207, 6.031], [0.399, 10.289, 7.983], [4.559, 6.758, 7.343], [0.933, 4.679, 9.188], [2.418, 5.95, 11.605], [2.836, 3.386, 5.371], [2.194, 7.564, 6.559], [0.61, 8.642, 10.175], [7.838, 1.337, 8.148], [1.291, 3.113, 9.183], [9.187, 5.223, 10.266], [4.456, 1.588, 6.142], [7.242, 6.928, 10.244], [0.138, 1.749, 14.286], [7.604, 0.092, 11.976], [5.213, 5.478, 9.488], [1.258, 9.171, 11.592], [2.767, 8.608, 11.489], [6.889, 3.593, 11.67], [0.028, 6.51, 5.41], [8.242, 0.991, 10.748], [10.154, 7.907, 7.564], [9.589, 4.736, 11.813], [5.563, 3.87, 5.137], [4.366, 4.037, 7.435], [1.591, 7.923, 14.278], [4.326, 9.26, 6.19], [7.028, 4.199, 5.839], [9.826, 4.664, 8.937], [8.743, 9.006, 9.18], [3.38, 8.829, 8.555], [7.637, 2.713, 6.047], [4.835, 7.121, 11.605], [6.326, 5.079, 11.786], [1.472, 2.885, 6.107], [0.746, 8.585, 13.041], [8.44, 3.633, 12.188], [5.883, 6.22, 10.768], [0.607, 7.782, 6.24], [9.671, 6.178, 14.156], [0.201, 0.11, 6.362], [7.506, 8.511, 10.1], [7.07, 3.13, 10.066], [0.583, 6.746, 14.763], [8.242, 0.56, 13.386], [3.025, 7.364, 13.719], [1.792, 2.91, 7.699], [9.182, 0.542, 6.05], [8.174, 2.064, 9.536], [4.596, 9.716, 9.322], [9.522, 5.233, 7.46], [4.067, 0.111, 10.487], [0.961, 0.23, 11.757], [10.381, 8.952, 8.796], [7.81, 1.194, 6.547], [5.103, 0.162, 6.583], [3.623, 8.076, 7.129], [1.845, 2.302, 10.369], [6.0, 8.954, 9.688], [5.194, 0.178, 8.191], [0.514, 9.245, 5.526], [6.644, 5.122, 7.134], [0.252, 3.848, 5.634], [9.777, 5.136, 5.873], [3.282, 7.188, 12.092], [3.467, 1.294, 12.698], [8.309, 4.967, 5.151], [3.593, 1.271, 17.066], [5.495, 8.481, 20.038], [5.496, 5.762, 19.854], [1.998, 7.016, 21.436], [1.997, 5.762, 19.854], [6.008, 0.232, 12.402], [9.261, 6.04, 17.841], [5.493, 1.761, 21.427], [7.271, 10.053, 18.058], [3.743, 0.468, 21.792], [4.619, 2.469, 14.708], [7.244, 9.598, 20.324], [0.245, 4.353, 20.342], [1.992, 3.236, 20.045], [6.294, 1.363, 14.251], [7.241, 2.908, 21.862], [8.992, 1.761, 21.43], [8.994, 3.239, 20.049], [7.586, 2.598, 15.006], [3.945, 3.039, 16.504], [5.487, 4.676, 16.233], [7.244, 8.162, 21.858], [1.988, 0.512, 19.841], [8.999, 5.767, 19.86], [8.991, 0.514, 19.841], [1.997, 8.483, 20.038], [0.71, 6.961, 17.635], [0.242, 2.907, 21.863], [5.493, 0.51, 19.84], [9.948, 4.573, 14.327], [3.744, 4.351, 20.334], [2.029, 8.603, 17.51], [0.208, 4.52, 18.278], [5.274, 6.086, 17.683], [3.746, 8.164, 21.857], [1.954, 5.346, 17.738], [7.172, 3.641, 16.628], [10.442, 3.25, 15.701], [3.782, 9.466, 18.187], [3.323, 6.878, 17.463], [5.495, 7.014, 21.437], [1.917, 3.826, 16.249], [5.92, 2.243, 17.339], [6.073, 10.348, 15.636], [7.241, 0.466, 21.797], [3.748, 5.719, 21.809], [2.798, 3.604, 12.952], [7.866, 9.062, 11.596], [9.441, 2.056, 17.036], [3.746, 9.599, 20.32], [7.202, 5.058, 18.217], [3.772, 4.408, 18.179], [7.246, 5.719, 21.814], [1.882, 8.848, 15.579], [8.996, 8.485, 20.046], [8.655, 7.848, 17.362], [9.18, 0.202, 17.617], [5.495, 3.235, 20.043], [0.253, 5.72, 21.817], [1.991, 1.761, 21.429], [5.864, 2.731, 12.564], [5.294, 0.265, 17.542], [7.6, 8.486, 15.894], [6.027, 7.559, 16.683], [0.246, 9.601, 20.322], [0.24, 0.466, 21.798], [8.998, 7.018, 21.442], [1.561, 1.985, 12.411], [7.244, 4.353, 20.339], [0.358, 9.713, 18.15], [3.742, 2.908, 21.858], [0.25, 8.164, 21.856], [8.96, 4.64, 16.469], [9.425, 0.644, 14.441], [9.023, 10.146, 15.658], [4.489, 0.49, 11.841], [4.093, 2.723, 13.187], [0.536, 3.973, 11.928], [8.432, 7.06, 14.746], [1.985, 4.664, 12.195]]}, "structure_after_r2SCAN": {"cell_angstrom": [10.5, 10.5, 27.0], "elements": "Si O O Si O O O O O O O O O O Si O O O O Si O Si O Si O O O Si O O Si O Si Si O O O O O Si O O Si Si Si Si Si O O O O O O Si Si O O O Si Si Si Si O O O O O O Si Si O O O O O Hf O O Hf Hf O O O Hf Hf O Hf O Hf O O Hf O O O O O O O O O O Hf Hf O Hf O Hf Hf Hf O O Hf O O O O O O O O Hf O O O O O O Hf O O Hf O Hf Hf O Hf O Hf Hf Hf O O O O Be O Be Be O O Be", "tags": "01100000110010110111111101010010011001101110101111100110110000110000011012222112121222122211122222122121112111112111221112112121122211112221212211111111", "positions_angstrom": [[5.218, 5.362, 7.902], [9.824, 6.23, 12.519], [9.549, 3.004, 9.08], [4.324, 3.213, 6.013], [1.137, 1.319, 5.829], [6.629, 0.207, 6.031], [0.399, 10.289, 7.983], [4.559, 6.758, 7.343], [1.042, 4.78, 9.113], [2.583, 5.972, 11.724], [2.836, 3.386, 5.371], [2.194, 7.564, 6.559], [0.567, 8.691, 10.208], [7.838, 1.337, 8.148], [1.845, 3.418, 9.173], [9.38, 5.296, 10.243], [4.456, 1.588, 6.142], [7.336, 6.914, 10.19], [0.444, 1.83, 14.211], [7.772, 0.124, 11.939], [5.245, 5.466, 9.489], [1.413, 9.331, 11.465], [2.821, 8.579, 11.27], [7.024, 3.668, 11.69], [0.028, 6.51, 5.41], [8.357, 1.04, 10.715], [10.154, 7.907, 7.564], [9.778, 4.798, 11.762], [5.563, 3.87, 5.137], [4.366, 4.037, 7.435], [1.896, 8.255, 14.23], [4.326, 9.26, 6.19], [7.028, 4.199, 5.839], [9.902, 4.613, 8.909], [8.748, 9.04, 9.124], [3.38, 8.829, 8.555], [7.637, 2.713, 6.047], [4.958, 7.204, 11.523], [6.4, 5.134, 11.794], [1.472, 2.885, 6.107], [1.039, 9.012, 13.045], [8.583, 3.767, 12.191], [5.972, 6.235, 10.731], [0.607, 7.782, 6.24], [10.078, 6.298, 14.125], [0.201, 0.11, 6.362], [7.539, 8.509, 10.041], [7.094, 3.158, 10.108], [0.914, 7.051, 14.66], [8.502, 0.558, 13.324], [3.293, 7.68, 13.617], [1.792, 2.91, 7.699], [9.182, 0.542, 6.05], [8.196, 2.119, 9.505], [4.636, 9.686, 9.316], [9.522, 5.233, 7.46], [4.238, 0.066, 10.544], [1.236, 0.424, 11.411], [10.381, 8.952, 8.796], [7.81, 1.194, 6.547], [5.103, 0.162, 6.583], [3.623, 8.076, 7.129], [2.441, 2.69, 10.381], [6.034, 8.876, 9.569], [5.194, 0.178, 8.191], [0.514, 9.245, 5.526], [6.644, 5.122, 7.134], [0.252, 3.848, 5.634], [9.777, 5.136, 5.873], [3.42, 7.281, 12.029], [3.658, 1.342, 12.709], [8.309, 4.967, 5.151], [4.037, 1.387, 17.2], [5.957, 8.601, 19.997], [5.958, 5.882, 19.812], [2.461, 7.137, 21.394], [2.46, 5.883, 19.812], [6.199, 0.306, 12.422], [9.693, 6.126, 17.784], [5.955, 1.881, 21.386], [7.736, 10.133, 18.032], [4.206, 0.588, 21.75], [4.866, 2.454, 14.734], [7.706, 9.719, 20.283], [0.708, 4.474, 20.3], [2.455, 3.356, 20.004], [6.572, 1.428, 14.242], [7.704, 3.028, 21.82], [9.454, 1.881, 21.388], [9.457, 3.36, 20.007], [7.904, 2.674, 14.913], [4.393, 3.118, 16.549], [5.957, 4.706, 16.217], [7.706, 8.283, 21.816], [2.451, 0.633, 19.799], [9.461, 5.888, 19.819], [9.454, 0.634, 19.8], [2.459, 8.603, 19.996], [1.159, 7.061, 17.573], [0.705, 3.028, 21.822], [5.956, 0.63, 19.798], [10.582, 4.746, 14.341], [4.207, 4.471, 20.293], [2.469, 8.707, 17.477], [0.651, 4.632, 18.232], [5.732, 6.137, 17.63], [4.209, 8.285, 21.815], [2.408, 5.461, 17.7], [7.672, 3.658, 16.598], [10.913, 3.358, 15.677], [4.236, 9.531, 18.153], [3.775, 6.967, 17.379], [5.958, 7.135, 21.395], [2.369, 3.888, 16.258], [6.398, 2.29, 17.311], [6.45, 10.404, 15.629], [7.704, 0.587, 21.755], [4.21, 5.84, 21.767], [2.956, 3.641, 13.075], [7.906, 9.082, 11.529], [9.782, 2.188, 16.98], [4.208, 9.72, 20.279], [7.678, 5.129, 18.17], [4.226, 4.528, 18.162], [7.708, 5.84, 21.773], [2.26, 9.088, 15.57], [9.458, 8.606, 20.005], [9.132, 7.955, 17.313], [9.616, 0.308, 17.579], [5.958, 3.355, 20.001], [0.715, 5.841, 21.776], [2.454, 1.881, 21.387], [6.05, 2.79, 12.612], [5.739, 0.341, 17.538], [8.02, 8.576, 15.88], [6.484, 7.632, 16.682], [0.709, 9.722, 20.281], [0.702, 0.586, 21.756], [9.46, 7.138, 21.401], [1.777, 2.066, 12.378], [7.707, 4.474, 20.298], [0.808, 9.841, 18.104], [4.205, 3.029, 21.816], [0.712, 8.284, 21.815], [9.416, 4.721, 16.388], [9.701, 0.744, 14.373], [9.4, 10.272, 15.623], [4.688, 0.545, 11.86], [4.262, 2.741, 13.267], [0.706, 3.982, 11.878], [8.8, 7.106, 14.744], [2.135, 4.696, 12.317]]}, "run_times": ["melt and quench of 2 cells with the learned potential PET-MAD, 64 runs (152 atoms): 2,042 to 4,110 s each on 4 vCPUs (AMD EPYC, Intel Xeon).", "r²SCAN relaxation, 128 runs (152 atoms): 95 to 919 s each on 16 vCPUs (AMD EPYC, Intel Xeon).", "HSE06 single point, 4 runs (152 atoms): 384 to 696 s each on 16 vCPUs (AMD EPYC, Intel Xeon)."]}